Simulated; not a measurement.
{"formula": "Pr6MoO12", "space_group": "R-3", "property": "effective masses", "method": {"name": "r²SCAN without spin–orbit coupling or phonons, as the bare bands' conductivity masses, averaged over each edge's carriers at 300 K", "program": "Our DFT code and BoltzTraP2 26.3.1"}, "notes": ["A carrier's mass is the harmonic mean over directions.", "The distance to the next band is the least at one k-point, among the states within 0.1 eV of the edge.", "Real 4f levels, which are left out, can lie within the gap, and then take the place of a band edge.", "Coordinates of k are in the reciprocal axes of the conventional cell.", "The remaining notes are on the crystal's structure and ground state.", "Pr is calculated as trivalent, with its 4f electrons held in the core, so their moment and levels are left out. Its PAW file is pslibrary's, regenerated with an added f projector that was set by agreement with VASP.", "Pr's filled 4f level can really lie above the anions' bands, and narrow the gap greatly.", "The gap in r²SCAN is usually too narrow, unless a real 4f level lies inside it."], "caution": "Some of these results are doubtful; see the notes after them.", "structure": {"cell": {"a": 10.224, "c": 9.827}, "sites": [["Pr", "18f", 0.0475, 0.2578, 0.6457], ["Mo", "3a", 0, 0, 0], ["O", "18f", 0.0379, 0.2265, 0.4037], ["O", "18f", 0.0401, 0.1766, 0.8928]], "relaxed_in": "r²SCAN", "starting_structure": "a calculated one from the Alexandria database"}, "values": {"electron_mass_mₑ": 10, "electron_masses_by_direction_mₑ": {"in the ab plane": 19, "along c": 5.5}, "electron_density_of_states_mass_mₑ": 13, "effective_density_of_conduction_states_at_300_K_per_cm3": 1.2e+21, "conduction_bottom_at": "zone-boundary point k = (0.5, 0.5, 0)", "distance_to_the_next_conduction_band_eV": 0.03, "hole_mass_mₑ": 3.7, "hole_masses_by_direction_mₑ": {"in the ab plane": 2.9, "along c": 9.9}, "hole_density_of_states_mass_mₑ": 11, "effective_density_of_valence_states_at_300_K_per_cm3": 9.1e+20, "valence_top_at": "near k = (0.5, −0.42, 0.17)", "distance_to_the_next_valence_band_eV": 0.0}, "ground_state": {"method": "r²SCAN", "program": "our DFT code", "energy_above_hull_meV_per_atom": 14, "magnetic_order_without_4f_moments": "none"}, "notes_on_the_results": {"on_the_method": {"known_error": "We have no test on bands as narrow as its electrons' and holes', whose masses depend strongly on the functional, and whose real carriers often hop as small polarons."}}, "run_times": {"this_property": ["Our DFT code, r²SCAN single point with band energies, 6 runs (19 atoms, 54 k-points): from 11 s (bands at 32 k-points) to 33 s (bands at 320 k-points) on 16 vCPUs, summing to 2.0 min.", "Our DFT code, r²SCAN single point with band energies (19 atoms, 54 k-points, bands at 1 k-point): 15 s on 4 vCPUs (Intel Xeon).", "BoltzTraP2, band interpolation and Boltzmann transport (19 atoms, 9 bands, 689 irreducible k-points): 22 s on 4 vCPUs (Intel Xeon).", "Together these used 35 vCPU-minutes."]}}